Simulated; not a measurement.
{"subject": "a clean grain boundary", "material": "Ga2O3 (β phase)", "boundary": "(-111) twin boundary", "method": "Plane-wave PAW DFT in our DFT code, at 0 K, without vibrations or spin–orbit coupling. The cell is a periodic bicrystal of 110 atoms, with two equivalent boundaries about 15 Å apart. r²SCAN relaxed its atoms (to 0.01 eV/Å, from a shaken start in place of the program's test for saddles) and its third vector, with the other two held at r²SCAN's bulk lattice. The boundary's energy is the bicrystal's excess over the perfect crystal, on the same k-points in the plane. The work of separation is the energy to part one boundary into two faces in the same repeat, so it has no plastic work and no larger reconstruction. The faces are as the cut leaves them, and may keep part of the boundary. r²SCAN relaxed the faces on a coarser mesh, and their energy is on the bicrystal's. The values in HSE06 and PBEsol are single points on r²SCAN's structures, scaled evenly to each method's own bulk volume. The bicrystal's mesh has 12 k-points (7 in HSE06), a Gaussian smearing of 0.01 eV is extrapolated to none, and the smooth cutoff's middle is 540 eV in r²SCAN, 510 eV in HSE06 and 510 eV in PBEsol. The search for lower electronic states was on for these energies.", "search": "Potentials only proposed the structures. 3,177 trials, many with annealing, varied the grains' slide and the boundary's number of atoms, in repeats of up to 2 coincidence cells, at the crystal's own composition. Most ran on the learned potential NEP89, and the learned potential PET-MAD ranked the best. The first two searches, which were independent, did not end on the same energy. r²SCAN relaxed 4 candidates, and this is the lowest that ended soundly, or the simplest within 0.003 J/m² plus 0.7% of it. The cut is the weakest that the potential found among 31 flat and wavy ones, with the two weakest compared in r²SCAN.", "lab_check": "Too few measurements could be compared to pass or fail our energies of oxides' boundaries. The mean error of r²SCAN was 0.83 J/m² for 2 loosely measured polycrystals, MgO and Al₂O₃ (45% of their size). Two or three ordered boundaries stood for each.", "our_tests": "These are of samples from all our crystals. Of 62 boundaries searched again, about three times as long and from other seeds, 4 fell by 3 to 5% in energy and no other by over 1%. In 30, grains 1.7 times as thick changed the energy by 1.3% on average (at most 6.5%), and the excess volume by 0.03 Å (10% of its mean). Relaxing 13 again, with no symmetry and the program's own tolerances and test for saddles, left 12 within 0.5%, while one grain of the other transformed. On six, VASP's r²SCAN was within 3% of our DFT code's in the work of separation, and in the energy within 4%, or 0.003 J/m² for a twin of 0.02.", "doubts": ["Its work of separation is an upper bound, as a larger repeat or a further search may find a weaker cut."], "geometry": {"relation": "The upper grain is the lower one turned by 180° about the boundary's normal.", "disorientation_deg": 57, "lower_grain's_directions": {"x": "[01-1]"}, "r²SCAN_lattice_constants_A": [12.257, 3.04, 5.809], "r²SCAN_beta_deg": 103.8, "space_group": "C2/m", "in_series": ["twins by 180° about the boundary's normal"]}, "boundary_energy_J_m2": {"r²SCAN": 1.125, "HSE06": 1.017, "PBEsol": 1.064}, "work_of_separation_J_m2": {"r²SCAN": 2.07, "HSE06": 1.74, "PBEsol": 1.84}, "agreement": "The methods agree on the sign of the boundary's energy, and span 10% of r²SCAN's value. The methods agree on the sign of the work of separation, and span 16% of r²SCAN's value.", "r²SCAN_plain_faces": {"about": "r²SCAN relaxed the perfect crystal's slab, 14 Å thick or more and in its smallest repeat, at the flat cut on this plane that the potential found weakest. Where the grains' planes differ, it's the mean of their two slabs. Those faces may be polar, and then lie far above the reconstructed ones that a real crystal would have. The work to those faces is the work of that cleaving less the boundary's energy.", "work_of_cleaving_the_perfect_crystal_J_m2": 3.08, "work_of_separation_to_those_faces_J_m2": 1.96}, "r²SCAN_form": {"about": "A bond joins unlike atoms within 2.6 Å, so any between like atoms go uncounted. An atom is disturbed if its nearest shells, of twelve or more atoms, lie, as a root mean square, over a tenth of the shortest bond from their places in either grain. A hole's radius is the distance from its middle to the nearest nucleus. Counts are for one boundary.", "excess_volume_A3_per_A2": 0.66, "repeat_in_coincidence_cells": 1, "repeat's_area_A2": 39.3, "the_boundary's_plane_is": "a glide plane", "disturbed_atoms_per_nm2": 76.4, "net_bonds_missing_per_nm2": 10.2, "bonds_cut_in_separation_per_nm2": 15.3, "shortest_distances_A": {"bicrystal": {"Ga–Ga": 2.95, "Ga–O": 1.79, "O–O": 2.49}, "bulk": {"Ga–Ga": 3.04, "Ga–O": 1.83, "O–O": 2.62}}, "roomiest_hole's_radius_A": {"bicrystal": 2.13, "bulk": 1.92}}, "r²SCAN_sites": {"about": "The 12 most disturbed of the boundary's unlike sites, and then the bulk's. The bulk's charges and moments are each element's mean.", "columns": ["element", "height_over_the_boundary_A", "in_each_repeat", "bonds", "shortest_bond_A", "mean_bond_A", "voronoi_volume_A3", "bader_charge_e"], "rows": [["O", 0.16, 2, 3, 1.88, 1.92, 13.7, -1.3], ["Ga", 0.48, 2, 5, 1.9, 1.93, 9.2, 2.0], ["O", 0.89, 2, 3, 1.79, 1.87, 11.8, -1.33], ["Ga", 0.26, 2, 4, 1.79, 1.87, 10.3, 1.96], ["O", 0.84, 2, 3, 1.84, 1.89, 12.2, -1.31], ["Ga", 2.37, 2, 4, 1.84, 1.86, 10.1, 1.95], ["Ga", 3.63, 2, 5, 1.89, 1.94, 9.9, 1.99], ["O", 1.87, 2, 3, 1.87, 1.93, 13.0, -1.33], ["O", 2.86, 2, 3, 1.86, 1.9, 12.2, -1.31], ["O", 2.14, 2, 3, 1.83, 1.94, 13.7, -1.33], ["Ga", 2.54, 2, 6, 1.89, 2.01, 8.3, 2.03], ["Ga", 3.47, 2, 4, 1.83, 1.86, 9.9, 1.96], ["Ga", "bulk", null, 4, 1.83, 1.84, 9.9, 1.99], ["Ga", "bulk", null, 6, 1.94, 2.0, 8.1, 1.99], ["O", "bulk", null, 3, 1.83, 1.91, 12.2, -1.33], ["O", "bulk", null, 4, 1.87, 2.01, 10.8, -1.33], ["O", "bulk", null, 3, 1.84, 1.87, 11.5, -1.33]]}, "band_edges_eV": {"about": "The bicrystal's levels are of its sampled k-points alone, which can miss their extremes by tenths of an eV, and a level within about 0.05 eV of an edge can't be told from it. The grains' edges are the perfect crystal's, aligned by the potentials at the atoms in their middles, and where the grains differ, the edge nearer to midgap is taken, and their offset alone narrows the cell's gap. A level beyond its edge, or a gap wider than the crystal's, comes from that sampling or the thin grains, and means only that no level was found in the gap there.", "r²SCAN": {"gap": 2.64, "the_perfect_crystal's_gap": 3.03, "highest_filled_level_over_the_valence_edge": 0.16, "lowest_empty_level_over_the_conduction_edge": -0.22}, "HSE06": {"gap": 3.78, "the_perfect_crystal's_gap": 4.18, "highest_filled_level_over_the_valence_edge": 0.17, "lowest_empty_level_over_the_conduction_edge": -0.21}, "PBEsol": {"gap": 1.91, "the_perfect_crystal's_gap": 2.23, "highest_filled_level_over_the_valence_edge": 0.14, "lowest_empty_level_over_the_conduction_edge": -0.17}}, "r²SCAN_other_forms": [{"repeat_in_coincidence_cells": 1, "boundary_energy_J_m2": 1.241, "excess_volume_A3_per_A2": 0.18}, {"repeat_in_coincidence_cells": 2, "boundary_energy_J_m2": 1.321, "excess_volume_A3_per_A2": 0.6}], "r²SCAN_structure": {"about": "The relaxed bicrystal, in Cartesian Å. One boundary lies at z = 15.38, and the other at about -1.", "cell": [[6.556, 0.0, 0.0], [-2.0, 5.989, 0.0], [1.411, -0.303, 30.761]], "atoms": ["O 3.12 3.02 0.53", "O 5.20 0.59 0.80", "Ga 1.77 1.83 1.04", "Ga 4.98 2.62 1.21", "O -1.33 4.53 1.52", "O 0.44 2.69 2.02", "Ga 3.73 5.43 2.13", "O 2.48 0.61 2.25", "Ga 0.39 4.68 2.30", "O 2.25 4.59 2.87", "O 4.62 2.34 3.10", "O 6.50 0.31 3.62", "Ga 3.17 1.44 3.76", "Ga -0.17 2.20 3.91", "O -0.02 4.24 4.14", "O 1.78 2.34 4.63", "Ga 1.95 4.35 4.78", "Ga -1.45 5.16 4.92", "O 3.81 0.28 5.04", "O 3.71 4.18 5.55", "O 6.00 2.08 5.81", "O 1.33 0.03 6.34", "Ga 4.56 1.16 6.47", "Ga 1.22 1.95 6.59", "O 1.40 3.94 6.73", "O 3.16 2.05 7.32", "Ga 3.34 4.04 7.46", "Ga 0.00 4.83 7.58", "O 5.23 -0.03 7.71", "O 5.11 3.91 8.24", "O 0.84 1.81 8.50", "O 0.75 5.71 9.01", "Ga 6.00 0.82 9.13", "Ga 2.60 1.64 9.27", "O 2.78 3.65 9.43", "O 4.57 1.75 9.91", "Ga 4.73 3.78 10.14", "Ga 1.38 4.55 10.29", "O 4.61 5.68 10.44", "O -0.06 3.65 10.95", "O 2.30 1.40 11.18", "Ga 4.16 1.31 11.75", "O 2.07 5.38 11.80", "Ga 0.83 0.56 11.92", "O 4.11 3.30 12.03", "O 5.88 1.46 12.53", "Ga -0.42 3.37 12.84", "Ga 2.78 4.15 13.01", "O -0.64 5.40 13.25", "O 1.43 2.97 13.52", "O 5.22 3.36 14.50", "O 3.14 5.10 14.55", "Ga 5.01 5.24 14.91", "Ga 1.76 1.99 15.13", "O 3.44 1.09 15.23", "O 6.72 1.10 15.54", "Ga 5.04 1.99 15.64", "Ga 1.73 5.24 15.86", "O -0.14 5.10 16.22", "O 1.94 3.36 16.27", "O 4.71 2.97 17.25", "O 2.64 5.40 17.52", "Ga -0.50 4.15 17.76", "Ga 2.85 3.37 17.93", "O 2.60 1.46 18.24", "O 0.83 3.30 18.74", "Ga 4.11 0.56 18.85", "O 5.35 5.38 18.97", "Ga 0.88 1.31 19.01", "O 5.58 1.40 19.59", "O 3.21 3.65 19.82", "O 1.33 5.68 20.33", "Ga 4.66 4.55 20.48", "Ga 1.44 3.78 20.61", "O 1.30 1.75 20.86", "O 6.06 3.64 21.34", "Ga 5.89 1.64 21.50", "Ga 2.72 0.83 21.64", "O 4.02 5.71 21.75", "O 4.14 1.78 22.29", "O 1.83 3.91 22.52", "O 1.95 -0.03 23.06", "Ga 3.24 4.86 23.18", "Ga 0.07 4.04 23.31", "O 6.46 2.04 23.47", "O 4.67 3.94 23.95", "Ga 4.52 1.90 24.20", "Ga 1.30 1.14 24.33", "O 4.63 0.01 24.48", "O 2.75 2.04 24.99", "O 0.38 4.29 25.23", "Ga 5.08 4.38 25.80", "O 7.17 0.31 25.84", "Ga 1.86 5.13 25.96", "O 5.13 2.38 26.08", "O 3.36 4.23 26.57", "Ga 3.11 2.32 26.89", "Ga 6.46 1.53 27.05", "O 3.33 0.29 27.29", "O 1.25 2.72 27.56", "O 4.02 2.32 28.54", "O 6.11 0.59 28.59", "Ga 4.24 0.45 28.95", "Ga 0.92 3.69 29.17", "O 5.80 4.59 29.27", "O 2.52 4.59 29.58", "Ga 4.20 3.69 29.69", "Ga 7.52 0.45 29.90", "O 2.83 0.59 30.27", "O 0.75 2.32 30.32"]}, "run_times": ["search for the boundary's low forms, on the learned potential NEP89 (in LAMMPS) and the learned potential PET-MAD, 4 runs: 1,326 to 1,819 s each on 16 vCPUs (AMD EPYC).", "r²SCAN relaxation of the bulk, in our DFT code (10 atoms): 30 s on 16 vCPUs (AMD EPYC).", "r²SCAN relaxation of one form of the boundary, with single points of it and of the perfect crystal, in our DFT code, 3 runs (70 to 120 atoms): 76 to 511 s each on 16 vCPUs (AMD EPYC, Intel Xeon).", "r²SCAN relaxation of one form of the boundary, with single points of it and of the perfect crystal, in our DFT code (250 atoms): 260 s on 32 vCPUs (AMD EPYC).", "r²SCAN single points of the bicrystal and the perfect crystal, in our DFT code, 3 runs (110 to 250 atoms): 18 to 23 s each on one H100.", "search for the weakest cut, on the learned potential PET-MAD (110 atoms): 124 s on 16 vCPUs (Intel Xeon).", "r²SCAN relaxation and single point of the cleaved cell, in our DFT code, 3 runs (60 to 110 atoms): 14 to 25 s each on one H100.", "HSE06 relaxation of the bulk, in our DFT code (10 atoms): 154 s on 16 vCPUs (AMD EPYC).", "HSE06 single points of the bicrystal and the perfect crystal, in our DFT code (110 atoms): 56 s on one H100.", "HSE06 single point of the cleaved cell, in our DFT code (110 atoms): 40 s on one H100.", "PBEsol relaxation of the bulk, in our DFT code (10 atoms): 39 s on 16 vCPUs (AMD EPYC).", "PBEsol single points of the bicrystal and the perfect crystal, in our DFT code (110 atoms): 11 s on one H100.", "PBEsol single point of the cleaved cell, in our DFT code (110 atoms): 15 s on one H100.", "search for the perfect crystal's weakest flat cut, on the learned potential PET-MAD (60 atoms): 88 s on 8 vCPUs (AMD EPYC)."]}